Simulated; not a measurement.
{"formula": "Sr5Al2Sb6", "space_group": "Pnma", "property": "point defect", "of": {"defect": "Te on Sb's site", "site": ["Sb", "8d", 0.1731, 0.5557, 0.1703]}, "method": {"name": "r²SCAN+rVV10 supercell at one k-point, searched from several starting structures in PBEsol, corrected for its size, and set against HSE06's band edges", "program": "VASP 6.6.1, with our DFT code for the band edges and the permittivity, and pydefect 0.10.1 for the correction"}, "notes": ["Charges from +1 to −1 were calculated, in a supercell of 52 atoms whose images lie 10.4 Å apart. There, at one mean-value k-point, away from Γ, VASP relaxed twelve defect structures with PBEsol, and then, with r²SCAN+rVV10, the best at each charge that the defect held. A relaxation stops, often at its first step in the second functional, once it is predicted to gain under 4 meV more in the first or 8 meV in the second, and that gain is counted. One that runs out of steps may have up to 50 meV left. The size correction (after Kumagai and Oba) uses a static permittivity of 16 to 21 by axis. Of three sites it is on the one that is lowest at a charge of +1, by 0.17 and 0.18 eV in PBEsol. Its other charges were started only there, and on another site its levels may differ. Of the five sites that Sb has, only three were calculated.", "Only the nearest neighbours are listed, so longer bonds may be left out.", "The remaining notes are on the crystal's structure and ground state.", "Without spin–orbit coupling, a narrow gap in r²SCAN+rVV10 of a compound of Sb, Te, Hg or Tl can be too wide as well as too narrow."], "caution": "Some of these results are doubtful; see the notes after them.", "structure": {"cell": {"a": 12.142, "b": 10.366, "c": 13.404}, "sites": [["Sr", "4c", 0.1618, 0.25, 0.1862], ["Sr", "8d", 0.0804, 0.0257, 0.763], ["Sr", "8d", 0.1688, 0.0212, 0.4648], ["Al", "4c", 0.3114, 0.25, 0.799], ["Al", "4c", 0.4216, 0.25, 0.5665], ["Sb", "4c", 0.1491, 0.25, 0.9359], ["Sb", "4c", 0.3549, 0.25, 0.3779], ["Sb", "4c", 0.4542, 0.25, 0.1213], ["Sb", "4c", 0.5018, 0.25, 0.9095], ["Sb", "8d", 0.1731, 0.5557, 0.1703]], "relaxed_in": "r²SCAN+rVV10", "starting_structure": "a calculated one from the Materials Project"}, "values": {"host_band_gap_eV": 1.29, "stable_charges": [1, 0], "further_charges_may_be_stable": true, "transition_levels": [{"charges": "+1/0", "above_valence_band_eV": null, "below_conduction_band_eV": null}], "formation_energy_with_fermi_level_at_valence_band_top_eV": {"+1": 0.56, "0": null}, "formation_energy_with_fermi_level_in_mid_gap_eV": 1.2, "growth_for_these_energies": {"favours_the_defect": "most", "chemical_potentials_from_elements_at_0_K_eV": {"Te": -1.83, "Sb": -0.17}, "in_equilibrium_with": ["solid Sr₃Al₂Sb₄ (structure by analogy)", "solid SrTe from the Materials Project"]}, "unpaired_electrons": {"+1": 0, "0": 1}}, "ground_state": {"method": "r²SCAN+rVV10", "program": "our DFT code", "energy_above_hull_meV_per_atom": 0, "magnetic_order": "none"}, "notes_on_the_results": {"notes": ["Aligned by the mean electrostatic potential, HSE06's valence-band top lies 0.16 eV below r²SCAN+rVV10's, and its conduction-band bottom 0.08 eV above r²SCAN+rVV10's, whose gap is 1.05 eV with the supercell's settings. These values leave out spin–orbit coupling, which narrows the ground state's gap by 0.07 eV. Unless it is said below, a deep level stays put while those edges move, so its depth changes by that edge's shift.", "It isn't known whether the defect can turn negative.", "At a charge of +1, it has 2 Al at 2.73 to 2.81 Å and 2 Sr at 3.25 Å, where Sb had 2 Al at 2.66 to 2.70 Å and 2 Sr at 3.18 to 3.22 Å. At a charge of 0 the defect has the localised electron. 24% of its orbital is on one Sb, with 14% on another Sb and 7% on one Al, up to 5.9 Å away. The first Sb's bond to Sb, of 2.90 Å, lengthens by 0.18 Å, and its 8 bonds to Sr, of 3.47 to 3.82 Å, shorten by between 0.01 and 0.08 Å.", "The following capture's numbers are only for information, and aren't settled, since the energy of one of its two charges isn't. At a charge of 0 the defect can capture a hole from the valence-band top, which frees 1.00 eV. The atoms then move, by 2.3 amu^½ Å in mass-weighted distance, and give 0.20 eV to phonons, so the emission peaks at 0.80 eV. Of that relaxation, 0.06 eV is the correction for the cell's size, mostly for the ions' polarisation beyond it. The motion and its forces are only those within the cell. By the forces that set off that motion, the phonons' mean energy is 19 meV, and so the Huang–Rhys factor is 11. That makes the band 0.15 eV wide at half its height in the cold, and 0.25 eV at 300 K. The two states' parabolas cross 0.79 eV up, which is the classical barrier to capture without light. Any error in HSE06's gap passes into these energies.", "At a charge of −1 the extra electrons spread widely from each of the search's usual starting structures that settled in PBEsol, whose conduction band lies too low. So four distorted starting structures were relaxed again at a k-point where that band lies 0.11 eV higher. The lowest structure that kept those electrons localised gave no such state back at the usual k-point, with its atoms held. A DX centre isn't ruled out.", "At a charge of 0 the electron is loosely trapped. In our tests such ones came out up to 1.1 eV deeper than in HSE06, so that charge's energy and levels aren't settled.", "These numbers aren't settled, and are only for information. With the Fermi level at the valence-band top, the formation energy came out at 1.56 eV at a charge of 0. A localised carrier's energy is from an orbital of the distorted cell without it, and moves with its band edge from r²SCAN to HSE06. Counted from the valence-band top, the runs put the level (+1/0) at 1.00 eV.", "Another form of this crystal is 2 meV per atom lower, so this one may be unstable to a distortion that this supercell can't hold."], "on_the_method": {"known_error": "Twenty donors' levels were 0.15 eV from measured ones on average, but the seven deeper than 0.1 eV were 0.4 off and the worst 1.4; formation energies were 0.5 eV off for Schottky and Frenkel pairs, nearly all in halides, and a like calculation of neutral oxygen vacancies was 0.8 eV off."}}, "run_times": {"this_property": ["Our DFT code, r²SCAN single point, 2 runs (52 atoms): 15 s (8 k-points) and 30 s (24 k-points) on 16 vCPUs (AMD EPYC).", "Our DFT code, r²SCAN single point with band energies, 4 runs (52 atoms): from 29 s (3×3×3 k-mesh, bands at 4 k-points) to 73 s (8 k-points, bands at 43 k-points) on 16 vCPUs (AMD EPYC), summing to 3.2 min.", "Our DFT code, HSE06 single point with band energies (52 atoms, 4 k-points, bands at 2 k-points): 38 min on 32 vCPUs (AMD EPYC).", "Our DFT code, r²SCAN DFPT Γ-point phonons, permittivity and Born charges with their ground state (52 atoms, 3×3×3 k-mesh, further k-points of its own for the field's response): 17 min on 16 vCPUs (AMD EPYC).", "pydefect, finite-size charge corrections, 16 runs: 2 to 4 s each on 4 vCPUs (AMD EPYC), summing to 40 s.", "Its runs, timed or not, include those on the perfect crystal, and any on an element, but not those behind its hull of competing phases."]}}